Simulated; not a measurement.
{"formula": "Sc2GeS", "space_group": "R-3m", "property": "electric field gradients and quadrupole couplings", "method": {"name": "r²SCAN", "program": "dft", "known_error": "In our tests on 74 crystals, 83 quadrupole couplings of various elements lay typically 10% from the measured ones, and within 25% four times in five, though small ones can be far off."}, "notes": ["The gradients are for atoms at rest. Vzz is the tensor's principal value of largest size. A coupling is the size of eQVzz/h, for the isotope's tabulated quadrupole moment Q (Stone, IAEA, INDC(NDS)-0833, 2021)."], "caution": "Some of these results are doubtful; see the notes after them.", "structure": {"cell": {"a": 3.78, "c": 18.884}, "sites": [["Sc", "6c", 0, 0, 0.2502], ["Ge", "3a", 0, 0, 0], ["S", "3b", 0, 0, 0.5]], "relaxed_in": "r²SCAN", "starting_structure": "a calculated one from the Alexandria database"}, "values": {"sites": {"Sc": {"Vzz_1e21_V_per_m2": 0.16, "asymmetry": 0.0, "Vzz_axis": "along c", "isotope": "45Sc", "quadrupole_coupling_size_MHz": 0.856, "highest_NQR_line_MHz": 0.183}, "Ge": {"Vzz_1e21_V_per_m2": -2.78, "asymmetry": 0.0, "isotope": "73Ge", "quadrupole_coupling_size_MHz": 13.2, "highest_NQR_line_MHz": 2.2}, "S": {"Vzz_1e21_V_per_m2": -1.22, "asymmetry": 0.0, "isotope": "33S", "quadrupole_coupling_size_MHz": 2.05, "highest_NQR_line_MHz": 1.03}}}, "ground_state": {"method": "r²SCAN", "program": "dft", "energy_above_hull_meV_per_atom": 24, "magnetic_order": "none"}, "notes_on_the_results": {"notes": ["At Ge and S, a coarser mesh of k-points may change the gradient by up to a quarter, or by 0.04 × 10²¹ V/m² where it is small."]}, "run_times": {"this_property": ["r²SCAN single point with electric field gradients (4 atoms, 13,500 k-points): 19 s on 16 vCPUs (AMD EPYC).", "r²SCAN single point with electric field gradients (4 atoms, 5,324 k-points): 19 s on 4 vCPUs (AMD EPYC).", "Together these used 6.3 vCPU-minutes."]}}